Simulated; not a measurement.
{"material": "amorphous Ga₀.₉Sc₀.₁O₁.₅ on GaN", "family": "amorphous insulators on GaN and silicon carbide", "design": {"channel": "GaN", "host": "Ga", "guest": "Sc", "share": 0.1, "nitrogen": 0}, "what": "one cell of amorphous Ga₀.₉Sc₀.₁O₁.₅", "formula": "Ga45Sc5O75", "method": "Quenched from the melt with the learned potential PET-MAD, which also gave the vibrations, and relaxed with its cell in r²SCAN (our DFT code). The gap with vibrations is from one snapshot, so its difference from the gap at rest is noisy. A gap is at Γ. It passes over one filled level for every 20 anions, and up to as many empty ones that are spread over fewer than ten atoms. The optical permittivity is from r²SCAN in VASP.", "check_against_measurements": {"summary": "Barriers for holes were compared with 18 photoemission values from three groups, mostly of simple oxides on GaN. A change of insulator within one group's values was 0.63 eV off, against 1.03 eV for predicting no change, but among the metal oxides alone it was hardly better than predicting no change. Barriers for electrons failed the same check (1.6 eV off, no better than no change), and oxynitrides, the interface's own dipole and the other properties are unchecked.", "properties": {"barrier for holes": {"bar": "missed, with an error in a change of 0.63 eV, where 0.5 was allowed and predicting no change gives 1.03", "least_change_taken_as_resolved": "0.65 eV"}}, "failed": {"barrier for electrons": "an error in a change of 1.63 eV, against a bar of 0.50 and 1.60 for predicting no change"}}, "known_limit": "Against 12 measured cases on GaN and SiC, ten of this method's conduction edges were within about 0.8 eV, as often high as low. MgO's was about 3 eV too low, and that of an oxide of Al and Ti 1.5 eV too high. So a change in the barrier for electrons between insulators was no better than predicting none.", "caveats": ["By our own rule, a cell is partly crystallised if its cations' strongest Bragg peak is over half a perfect crystal's. Glassy ones have 0.15 to 0.4 of it, and some lie between.", "The hybrid's gaps of these glasses can miss those of real films by about 2 eV either way. Silica's is 9.9 eV against a measured 8.9 (Afanas'ev and Stesmans, 2000), and MgO's barriers on GaN are 2.3 eV for holes and 0.1 for electrons, against a measured 1.2 and 2.8 (Supardan and colleagues, 2019)."], "quench_ps": 14.7, "partly_crystallised": false, "density_g_cm3": 4.698, "optical_permittivity_zz": 3.362, "gap_ev": {"r2scan": 2.782, "hse06": 3.903, "dielectric_dependent_pbe0": 5.108, "dielectric_dependent_pbe0_with_vibrations": 4.862}, "cations": {"Ga": {"anions_around": 4.378, "median_bond_angstrom": 1.88}, "Sc": {"anions_around": 5.8, "median_bond_angstrom": 2.1}}, "largest_force_left_ev_angstrom": 0.042, "structure_from_learned_potential": {"lattice_angstrom": [[11.704, 0.0, 0.0], [0.0, 11.704, 0.0], [0.0, 0.0, 11.704]], "sites_fractional": [["O", 0.661, 0.8479, 0.2922], ["O", 0.5369, 0.0495, 0.2203], ["O", 0.9183, 0.7171, 0.7341], ["O", 0.4027, 0.4697, 0.3394], ["Ga", 0.4074, 0.8099, 0.6164], ["Ga", 0.6895, 0.9165, 0.7242], ["Ga", 0.9245, 0.32, 0.1519], ["Ga", 0.6821, 0.7072, 0.2198], ["O", 0.6871, 0.4286, 0.9825], ["O", 0.2624, 0.3446, 0.6872], ["Ga", 0.4024, 0.1573, 0.9892], ["Ga", 0.887, 0.3158, 0.6256], ["Sc", 0.7399, 0.2686, 0.3598], ["O", 0.3467, 0.1997, 0.2944], ["O", 0.9403, 0.0155, 0.5476], ["O", 0.4048, 0.0628, 0.4958], ["O", 0.4821, 0.7659, 0.7475], ["Ga", 0.5281, 0.4072, 0.9816], ["Ga", 0.2554, 0.5739, 0.8455], ["Ga", 0.689, 0.5935, 0.0012], ["O", 0.1206, 0.5394, 0.7694], ["Ga", 0.4454, 0.5441, 0.2001], ["Ga", 0.6878, 0.9948, 0.2335], ["Ga", 0.2676, 0.3754, 0.0383], ["O", 0.9959, 0.7014, 0.2354], ["Ga", 0.9543, 0.0501, 0.7179], ["Ga", 0.4298, 0.9524, 0.1575], ["Ga", 0.9514, 0.6027, 0.129], ["O", 0.6292, 0.8929, 0.8683], ["O", 0.7653, 0.1074, 0.3136], ["O", 0.2195, 0.1166, 0.7162], ["O", 0.1643, 0.1056, 0.3482], ["O", 0.2215, 0.8225, 0.1105], ["Ga", 0.7194, 0.869, 0.9934], ["O", 0.5636, 0.2631, 0.3448], ["Sc", 0.4483, 0.9003, 0.8636], ["O", 0.3608, 0.9482, 0.7004], ["O", 0.5328, 0.5814, 0.9507], ["Ga", 0.4265, 0.3754, 0.7089], ["Sc", 0.9164, 0.032, 0.0295], ["O", 0.5875, 0.0286, 0.6751], ["O", 0.7924, 0.5922, 0.1475], ["O", 0.516, 0.8409, 0.5054], ["Ga", 0.877, 0.6262, 0.4614], ["Ga", 0.983, 0.8016, 0.3497], ["Ga", 0.5504, 0.9961, 0.5232], ["Ga", 0.7298, 0.3497, 0.8451], ["O", 0.1317, 0.8667, 0.3394], ["Ga", 0.3391, 0.7373, 0.0408], ["O", 0.3162, 0.7086, 0.8937], ["O", 0.7435, 0.36, 0.6774], ["O", 0.7838, 0.3575, 0.226], ["O", 0.7136, 0.7896, 0.6272], ["O", 0.855, 0.8009, 0.4562], ["O", 0.5969, 0.5639, 0.2188], ["O", 0.1917, 0.2812, 0.1265], ["O", 0.0244, 0.7073, 0.4985], ["O", 0.3277, 0.0582, 0.0902], ["Ga", 0.1481, 0.4487, 0.6442], ["O", 0.8868, 0.3819, 0.8629], ["Ga", 0.505, 0.6185, 0.8], ["Ga", 0.9517, 0.2334, 0.884], ["Ga", 0.2034, 0.9555, 0.7535], ["O", 0.9927, 0.6376, 0.9769], ["O", 0.4741, 0.0748, 0.8795], ["O", 0.2277, 0.5386, 0.5436], ["O", 0.004, 0.2683, 0.281], ["Ga", 0.5154, 0.3928, 0.4203], ["O", 0.5082, 0.4178, 0.5742], ["O", 0.8663, 0.2748, 0.4737], ["O", 0.9885, 0.4514, 0.095], ["O", 0.9084, 0.2085, 0.0432], ["O", 0.2581, 0.7835, 0.5979], ["O", 0.9069, 0.5022, 0.3657], ["Ga", 0.7636, 0.6587, 0.7126], ["O", 0.2333, 0.658, 0.3628], ["O", 0.8774, 0.8646, 0.9682], ["O", 0.3828, 0.5234, 0.7641], ["Ga", 0.1754, 0.2545, 0.2748], ["Ga", 0.074, 0.002, 0.275], ["O", 0.0176, 0.3981, 0.5722], ["O", 0.505, 0.2441, 0.0723], ["Ga", 0.8456, 0.0283, 0.4291], ["O", 0.6262, 0.5716, 0.7099], ["O", 0.2032, 0.5002, 0.9752], ["O", 0.3498, 0.917, 0.29], ["O", 0.6722, 0.4344, 0.427], ["Sc", 0.0307, 0.4726, 0.9196], ["Ga", 0.9103, 0.7348, 0.8892], ["Ga", 0.2115, 0.2488, 0.803], ["O", 0.6968, 0.974, 0.4737], ["Ga", 0.7498, 0.5033, 0.2883], ["Ga", 0.2572, 0.502, 0.3926], ["Ga", 0.9922, 0.3708, 0.4083], ["Ga", 0.3181, 0.0591, 0.3603], ["O", 0.8391, 0.9449, 0.7339], ["O", 0.946, 0.2065, 0.7171], ["O", 0.6614, 0.7453, 0.0686], ["Ga", 0.3619, 0.1003, 0.6467], ["Ga", 0.2485, 0.7831, 0.265], ["O", 0.4585, 0.2141, 0.6818], ["O", 0.9843, 0.074, 0.8806], ["Ga", 0.6689, 0.4711, 0.5914], ["O", 0.3178, 0.2704, 0.9208], ["O", 0.5323, 0.3468, 0.8333], ["O", 0.0936, 0.3072, 0.8805], ["O", 0.2539, 0.9452, 0.8993], ["O", 0.7476, 0.9919, 0.0904], ["Ga", 0.4856, 0.2052, 0.2221], ["Ga", 0.5722, 0.163, 0.786], ["O", 0.9282, 0.9549, 0.3083], ["O", 0.409, 0.4406, 0.0862], ["O", 0.3651, 0.6758, 0.1819], ["Ga", 0.6886, 0.8074, 0.4572], ["O", 0.064, 0.9248, 0.7042], ["O", 0.0713, 0.0128, 0.1162], ["Ga", 0.1784, 0.6882, 0.5116], ["Ga", 0.2016, 0.9657, 0.0432], ["Sc", 0.9322, 0.8424, 0.6174], ["O", 0.1614, 0.3818, 0.3741], ["O", 0.7658, 0.6593, 0.8774], ["O", 0.7113, 0.1932, 0.8436], ["O", 0.732, 0.653, 0.3704], ["O", 0.4489, 0.8578, 0.0356], ["O", 0.8054, 0.5662, 0.5865]]}, "structure_after_r2scan": {"lattice_angstrom": [[11.661, 0.151, 0.041], [0.151, 11.992, -0.192], [0.041, -0.192, 11.536]], "sites_fractional": [["O", 0.6678, 0.8487, 0.292], ["O", 0.5332, 0.0422, 0.2319], ["O", 0.9194, 0.7223, 0.7315], ["O", 0.4026, 0.4699, 0.3357], ["Ga", 0.4094, 0.8145, 0.6139], ["Ga", 0.6936, 0.918, 0.7228], ["Ga", 0.9234, 0.3193, 0.1494], ["Ga", 0.6847, 0.7078, 0.2219], ["O", 0.6842, 0.4428, 0.9799], ["O", 0.2635, 0.343, 0.6859], ["Ga", 0.3963, 0.1581, 0.0006], ["Ga", 0.8881, 0.3187, 0.626], ["Sc", 0.7395, 0.2694, 0.3566], ["O", 0.3404, 0.1955, 0.3137], ["O", 0.9457, 0.0148, 0.54], ["O", 0.4054, 0.061, 0.4971], ["O", 0.4741, 0.7705, 0.75], ["Ga", 0.5249, 0.4402, 0.9672], ["Ga", 0.2486, 0.5664, 0.8523], ["Ga", 0.6916, 0.6015, 0.9976], ["O", 0.1158, 0.5318, 0.7723], ["Ga", 0.4466, 0.5484, 0.2026], ["Ga", 0.6874, 0.9927, 0.2362], ["Ga", 0.2746, 0.3741, 0.0412], ["O", 0.0042, 0.6937, 0.2363], ["Ga", 0.9545, 0.0519, 0.7069], ["Ga", 0.4282, 0.9499, 0.161], ["Ga", 0.9535, 0.5962, 0.1314], ["O", 0.6337, 0.8951, 0.8685], ["O", 0.7618, 0.1061, 0.3184], ["O", 0.2209, 0.1182, 0.7185], ["O", 0.1572, 0.1008, 0.3446], ["O", 0.2247, 0.8233, 0.1099], ["Ga", 0.724, 0.8678, 0.9938], ["O", 0.5627, 0.2609, 0.3535], ["Sc", 0.4533, 0.9097, 0.8642], ["O", 0.3637, 0.9525, 0.6977], ["O", 0.5312, 0.5996, 0.9476], ["Ga", 0.4276, 0.3743, 0.7079], ["Sc", 0.9154, 0.0318, 0.0239], ["O", 0.5864, 0.0264, 0.6777], ["O", 0.7944, 0.593, 0.1508], ["O", 0.5188, 0.8418, 0.5024], ["Ga", 0.8799, 0.6276, 0.4632], ["Ga", 0.9829, 0.7988, 0.3473], ["Ga", 0.55, 0.9935, 0.5218], ["Ga", 0.7232, 0.352, 0.8427], ["O", 0.1288, 0.8641, 0.3394], ["Ga", 0.3463, 0.7384, 0.0378], ["O", 0.3079, 0.6984, 0.8949], ["O", 0.7429, 0.367, 0.676], ["O", 0.7826, 0.3594, 0.2248], ["O", 0.7097, 0.7891, 0.628], ["O", 0.8588, 0.7977, 0.4572], ["O", 0.5977, 0.5704, 0.2172], ["O", 0.2108, 0.2767, 0.1298], ["O", 0.0281, 0.7035, 0.5015], ["O", 0.3246, 0.0531, 0.0944], ["Ga", 0.1498, 0.4467, 0.6413], ["O", 0.8823, 0.3761, 0.8637], ["Ga", 0.4929, 0.6257, 0.7939], ["Ga", 0.9486, 0.2298, 0.8807], ["Ga", 0.2061, 0.9612, 0.7519], ["O", 0.9908, 0.6288, 0.9772], ["O", 0.4736, 0.0781, 0.8848], ["O", 0.2275, 0.5372, 0.5437], ["O", 0.0062, 0.2702, 0.2775], ["Ga", 0.5138, 0.3945, 0.4201], ["O", 0.5078, 0.4179, 0.5758], ["O", 0.8644, 0.2842, 0.4702], ["O", 0.9876, 0.4462, 0.0956], ["O", 0.9075, 0.2061, 0.0417], ["O", 0.2621, 0.7839, 0.5941], ["O", 0.9067, 0.5042, 0.3635], ["Ga", 0.7612, 0.6631, 0.7103], ["O", 0.2351, 0.6551, 0.3612], ["O", 0.8823, 0.8622, 0.9653], ["O", 0.3801, 0.5201, 0.7677], ["Ga", 0.1762, 0.2495, 0.2767], ["Ga", 0.0689, 0.9954, 0.2746], ["O", 0.0188, 0.3957, 0.5728], ["O", 0.4928, 0.2363, 0.0914], ["Ga", 0.8425, 0.0233, 0.4285], ["O", 0.6203, 0.5817, 0.7043], ["O", 0.199, 0.4895, 0.9781], ["O", 0.3464, 0.9147, 0.2933], ["O", 0.6685, 0.4395, 0.4234], ["Sc", 0.0267, 0.4631, 0.9192], ["Ga", 0.9158, 0.7291, 0.8896], ["Ga", 0.2143, 0.2516, 0.8032], ["O", 0.6992, 0.9699, 0.4778], ["Ga", 0.7479, 0.505, 0.2883], ["Ga", 0.2535, 0.5011, 0.3878], ["Ga", 0.9904, 0.3739, 0.4067], ["Ga", 0.3108, 0.0547, 0.3652], ["O", 0.8416, 0.9487, 0.7258], ["O", 0.9424, 0.2051, 0.711], ["O", 0.6686, 0.7482, 0.0691], ["Ga", 0.365, 0.102, 0.6504], ["Ga", 0.2496, 0.78, 0.2653], ["O", 0.4598, 0.2139, 0.6878], ["O", 0.9813, 0.073, 0.8733], ["Ga", 0.6691, 0.4759, 0.5905], ["O", 0.323, 0.2701, 0.9193], ["O", 0.5375, 0.3604, 0.8298], ["O", 0.0901, 0.3009, 0.8815], ["O", 0.257, 0.9417, 0.8976], ["O", 0.7469, 0.9925, 0.0901], ["Ga", 0.4791, 0.1959, 0.2375], ["Ga", 0.5725, 0.1575, 0.7893], ["O", 0.9232, 0.9466, 0.3036], ["O", 0.4124, 0.4497, 0.0805], ["O", 0.3695, 0.6803, 0.1817], ["Ga", 0.6903, 0.8058, 0.4582], ["O", 0.07, 0.9285, 0.6966], ["O", 0.0675, 0.0093, 0.1138], ["Ga", 0.1823, 0.6852, 0.5144], ["Ga", 0.2026, 0.9615, 0.044], ["Sc", 0.9424, 0.8406, 0.6178], ["O", 0.1605, 0.3832, 0.372], ["O", 0.7706, 0.6593, 0.8741], ["O", 0.7089, 0.1987, 0.842], ["O", 0.7288, 0.6562, 0.3758], ["O", 0.4508, 0.8571, 0.0335], ["O", 0.8075, 0.5666, 0.5867]]}, "run_times": ["r²SCAN and HSE06 on the channel's crystal in our DFT code (4 atoms): 11 s on 16 vCPUs (Intel Xeon).", "melt, quench and vibrations of the glass with PET-MAD, 6 runs (125 atoms): 2,678 to 3,683 s each on 4 vCPUs (AMD EPYC).", "r²SCAN relaxation of the glass in our DFT code, 6 runs (125 atoms): 161 to 437 s each on 16 vCPUs (AMD EPYC, Intel Xeon).", "levels of the glass in our DFT code, once with HSE06 and twice with dielectric-dependent PBE0, 6 runs (125 atoms): 468 to 979 s each on 16 vCPUs (AMD EPYC, Intel Xeon).", "melt and quench of the insulator on the channel with PET-MAD, 10 runs (302 atoms): 877 to 12,246 s each on 16 vCPUs (AMD EPYC, Intel Xeon).", "r²SCAN relaxation of the stack in our DFT code, 10 runs (392 atoms): 328 to 1,201 s each on 16 vCPUs (AMD EPYC, Intel Xeon)."]}